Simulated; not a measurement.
{"formula": "LaAgMo2O8", "space_group": "P-3m1", "property": "spin–orbit splittings at the band edges", "method": {"name": "r²SCAN with spin–orbit coupling", "program": "dft", "known_error": "In our tests on 11 semiconductors with no atom heavier than tellurium, r²SCAN's split-off energies were typically 5% under the measured ones (in Carrier and Wei, arXiv:cond-mat/0403409), while its gaps are usually too narrow, and its spin splittings have had only one test against measurement (Sakano et al., arXiv:1205.3005)."}, "notes": ["The bands, and so the gap, were made self-consistent with spin–orbit coupling, with no atom moved.", "The crystal has an inversion, which with time reversal keeps every level twofold, so no band's spins are split.", "The remaining notes are on the crystal's structure and ground state.", "r²SCAN puts Cu's and Ag's filled d levels too high, so such a compound's gap is typically 0.8 to 1.5 eV too narrow, and can close."], "caution": "The crystal's structure or ground state is in some doubt; see the notes after the results.", "structure": {"cell": {"a": 6.081, "c": 6.718}, "sites": [["Ag", "1a", 0, 0, 0], ["La", "1b", 0, 0, 0.5], ["Mo", "2d", "1/3", "2/3", 0.179], ["O", "2d", "1/3", "2/3", 0.9245], ["O", "6i", 0.1724, 0.8276, 0.2655]], "relaxed_in": "r²SCAN", "starting_structure": "a calculated one from the Alexandria database"}, "values": {"r²SCAN_gap_without_the_coupling_eV": 3.55, "r²SCAN_gap_with_the_coupling_eV": 3.48, "valence_top_at": "Γ", "conduction_bottom_at": "A", "valence_spin_splitting_meV": 0, "valence_spin_splitting_coefficient_α_eV_Å": 0, "conduction_spin_splitting_meV": 0, "conduction_spin_splitting_coefficient_α_eV_Å": 0}, "ground_state": {"method": "r²SCAN", "program": "dft", "energy_above_hull_meV_per_atom": 100, "magnetic_order": "none"}, "notes_on_the_results": {"notes": ["Without the coupling, neither edge is a threefold level that lies clear of the other bands, so no split-off energy is given.", "The remaining notes are on the crystal's structure and ground state.", "The crystal lies 100 meV per atom above another structure of this formula, one from Alexandria in space group I-4."]}, "run_times": {"this_property": ["r²SCAN+SOC single point with band energies (12 atoms, 4×4×4 k-mesh, with a search for the band edges over many further k-points): 10 s on 16 vCPUs (AMD EPYC)."]}}